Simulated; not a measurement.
{"formula": "URh6Si4", "space_group": "P-6m2", "property": "plasma frequency and Fermi velocity", "method": {"name": "r²SCAN", "program": "The DFT code and BoltzTraP2 26.3.1", "known_error": "In our tests on 28 metals, its plasma frequencies missed the measured ones by 13% in the median and were mostly too high, most of all in the magnets Fe and FeSn, at 1.7 and 2.6 times the measured."}, "notes": ["BoltzTraP2 interpolated the bands from 273 irreducible k-points. The sums over the Fermi surface are at 300 K, without spin–orbit coupling. The plasma frequency is Drude's, unscreened. All electrons are taken to have one mean free path λ, which isn't calculated. Correlations that make electrons heavier are left out.", "In reality an actinide's 5f bands are much changed by spin–orbit coupling and by correlation, which are left out, so these figures are only a rough guide wherever those bands reach the Fermi level.", "These are the figures of the magnetic order that is given, and can change much with that order.", "The remaining notes are on the crystal's structure and ground state.", "A partly filled 5f shell has several states in r²SCAN, and a calculation can end in one that is up to 0.1 eV per atom above the lowest, with another gap and another ranking of the magnetic orders. In our tests, r²SCAN's volumes for metals with moments on uranium ran from 4% too small to 7% too large.", "DFT can miss strong correlation in the 5f bands of uranium, so the real states at the Fermi level may be quite different.", "r²SCAN can give a metal moments that are too large, or that the real one lacks, and can choose the wrong order."], "caution": "The crystal's structure or ground state is in some doubt; see the notes after the results.", "values": {"plasma_frequency_eV": 3.0, "rms_fermi_velocity_1e5_m_per_s": 3.99, "resistivity_times_mean_free_path_1e-16_ohm_m2": 23.1, "lowest_plasma_frequency_eV": 2.81, "highest_plasma_frequency_eV": 3.35, "resistivity_times_mean_free_path_along_best_axis_1e-16_ohm_m2": 19.5, "resistivity_times_mean_free_path_along_worst_axis_1e-16_ohm_m2": 25.4, "spin_polarisation_of_current_percent": -25}, "structure": {"cell": {"a": 6.995, "c": 3.754}, "sites": [["U", "1a", 0, 0, 0], ["Rh", "3j", 0.5326, 0.4674, 0], ["Rh", "3k", 0.1973, 0.8027, 0.5], ["Si", "1c", "1/3", "2/3", 0], ["Si", "3k", 0.7982, 0.2018, 0.5]], "relaxed_in": "r²SCAN", "starting_structure": "a calculated one from the Alexandria database"}, "ground_state": {"method": "r²SCAN", "program": "dft", "energy_above_hull_meV_per_atom": 0, "magnetic_order": "ferromagnetic"}, "notes_on_the_results": {"notes": ["The plasma frequency is 2.81 eV in the ab plane and 3.35 along c, with a root mean square of 3.00.", "The resistivity times λ is 25.4 × 10⁻¹⁶ Ω m² in the ab plane and 19.5 along c, with a harmonic mean of 23.1.", "The mean plasma frequency is 1.84 eV for the majority spin and 2.37 eV for the minority spin, which add in squares. In these sums the two spins have 0.16 and 0.15 states per eV and atom, with root-mean-square velocities of 3.40 and 4.53 × 10⁵ m/s. With one relaxation time, the current's spin polarisation is 25%, in favour of the minority spin.", "The remaining notes are on the crystal's structure and ground state.", "The ground state's moments on uranium are the spins alone, without the orbital moments that spin–orbit coupling brings. The real moments on uranium, and their order, may be quite different, and in many such metals they vanish."]}, "run_times": {"this_property": ["r²SCAN single point with band energies, 5 runs (11 atoms, 768 k-points, spin-polarised): from 27 s (bands at 56 k-points) to 77 s (bands at 273 k-points) on 16 vCPUs (Intel Xeon), summing to 4.7 min.", "BoltzTraP2, band interpolation and Boltzmann transport, 3 runs (11 atoms, 13 bands): from 6 s (56 irreducible k-points) to 7 s (140 irreducible k-points) on 4 vCPUs (AMD EPYC), summing to 19 s.", "Together these used 76 vCPU-minutes."]}}